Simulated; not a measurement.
{"formula": "LiMg2Ir", "space_group": "Fm-3m", "property": "plasma frequency and Fermi velocity", "method": {"name": "r²SCAN", "program": "The DFT code and BoltzTraP2 26.3.1", "known_error": "In our tests on 28 metals, its plasma frequencies missed the measured ones by 13% in the median and were mostly too high, most of all in the magnets Fe and FeSn, at 1.7 and 2.6 times the measured."}, "notes": ["BoltzTraP2 interpolated the bands from 120 irreducible k-points. The sums over the Fermi surface are at 300 K, without spin–orbit coupling. The plasma frequency is Drude's, unscreened. All electrons are taken to have one mean free path λ, which isn't calculated. Correlations that make electrons heavier are left out."], "structure": {"cell": {"a": 6.315}, "sites": [["Li", "4a", 0, 0, 0], ["Mg", "8c", 0.25, 0.25, 0.25], ["Ir", "4b", 0.5, 0.5, 0.5]], "relaxed_in": "r²SCAN", "starting_structure": "a calculated one from the Open Quantum Materials Database"}, "values": {"plasma_frequency_eV": 5.76, "rms_fermi_velocity_1e5_m_per_s": 8.18, "resistivity_times_mean_free_path_1e-16_ohm_m2": 12.7}, "ground_state": {"method": "r²SCAN", "program": "dft", "energy_above_hull_meV_per_atom": 0, "magnetic_order": "none"}, "notes_on_the_results": {"notes": ["On their own k-mesh, these sums have 0.30 states per eV and atom at the Fermi level."]}, "run_times": {"this_property": ["r²SCAN single point with band energies, 3 runs (4 atoms, 9×9×9 k-mesh): from 6 s (bands at 56 k-points) to 11 s (bands at 320 k-points) on 4 vCPUs (Intel Xeon), summing to 26 s.", "BoltzTraP2, band interpolation and Boltzmann transport, 2 runs (4 atoms, 3 bands): 9 s (120 irreducible k-points) and 11 s (56 irreducible k-points) on 4 vCPUs (Intel Xeon).", "Together these used 3.1 vCPU-minutes."]}}